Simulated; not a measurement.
{"formula": "HfTiZn2", "space_group": "Fm-3m", "property": "orbital make-up of the electronic states", "method": {"name": "r²SCAN, with Löwdin's projections of the states", "program": "our DFT code", "known_error": "In our tests on 61 crystals, our DFT code and VASP agreed within 0.05 eV on a centre and 1 point on a share nine times in ten, but another choice of orbitals often changes a share by 10 to 60% of itself, and typically moves a centre by 0.1 eV, or by 0.3 for an early metal's d and 0.7 for a metal's p."}, "notes": ["Our DFT code projects the states on free atoms' orbitals, made orthogonal by Löwdin's method, and our own script averages over energy, so counts and shares are approximate.", "A shell's centre is the mean energy of the middle 80% of its filled states, over all its element's atoms, and its marks are the means around their 10% and 90% points. Its count includes its share of the bonds, so a formally empty shell has one too.", "In our tests against measurement (in arXiv:1505.05245 and arXiv:2007.11150), r²SCAN put the d states of Zn and Cd 1.6 to 3.2 eV too high.", "Energies are from the Fermi level, and states are counted down to −17 eV. A shell may have gaps between its marks, so its centre is a mean and needn't be a level. Weight in a distant band can pull a mark far out, and the centre too.", "Densities of states are of both spins, and are converged to about 5%, except beside narrow peaks and in dips. Those at the Fermi level are averaged over about 0.1 eV, so beside a steep edge they take in its tail.", "The rest of the states lies in shells that aren't named, such as most elements' outer s, or in no orbital, as between the atoms. Most metals' empty p shells aren't projected on, so their neighbours' counts and shares take in part of that weight.", "These states are calculated without spin–orbit coupling, which would split Hf 5d."], "caution": "The crystal's structure or ground state is in some doubt; see the notes after the results.", "structure": {"cell": {"a": 6.409}, "sites": [["Hf", "4a", 0, 0, 0], ["Ti", "4b", 0.5, 0.5, 0.5], ["Zn", "8c", 0.25, 0.25, 0.25]], "relaxed_in": "r²SCAN", "starting_structure": "a calculated one from the Materials Project"}, "values": {"filled_shells": {"Hf 5d": {"electrons_per_atom": 3.8, "centre_eV": -2.05, "lower_mark_eV": -5.6, "upper_mark_eV": -0.4}, "Ti 3d": {"electrons_per_atom": 3.1, "centre_eV": -1.35, "lower_mark_eV": -4.4, "upper_mark_eV": -0.3}, "Zn 3d": {"electrons_per_atom": 9.9, "centre_eV": -7.41, "lower_mark_eV": -7.6, "upper_mark_eV": -7.2}}, "states_at_the_fermi_level_per_eV_per_atom": 0.22, "mean_states_per_eV_per_atom_in_ranges_from_the_fermi_level": {"−1.5 to 0 eV": 0.74, "−0.3 to 0 eV": 0.59, "0 to 0.3 eV": 0.25, "0 to 1.5 eV": 0.82}, "shares_at_the_fermi_level_percent": {"Ti 3d": 53, "Hf 5d": 33, "Zn 3d": 1, "the rest": 13}, "states_at_the_fermi_level_per_eV_per_atom_of_its_element": {"Hf 5d": 0.3, "Ti 3d": 0.47, "Zn 3d": 0.006}}, "ground_state": {"method": "r²SCAN", "program": "our DFT code", "energy_above_hull_meV_per_atom": 31, "magnetic_order": "antiferromagnetic", "kind_of_order_is_decided_in_this_method": false}, "notes_on_the_results": {"notes": ["Within 1.5 eV of the Fermi level the density of states, per eV and atom and averaged over about 0.1 eV, is highest (1.28) at +1.30 eV. Within 1.5 eV of the Fermi level it is lowest (0.16) at +0.10 eV.", "The remaining notes are on the crystal's structure and ground state.", "The magnetic order is undecided, since the lowest states are too close to rank with confidence. Only some starts reach its moments, and DFT often gives such a metal moments that the real one lacks, so this one's may not be real."]}, "run_times": {"this_property": ["Our DFT code, r²SCAN single point with density of states (8 atoms, 384 k-points, 2,250-point k-mesh for the density of states, spin-polarised): 29 s on 16 vCPUs (Intel Xeon)."]}}